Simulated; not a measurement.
{"formula": "Ag2ScInSe4", "space_group": "I-4", "property": "orbital make-up of the electronic states", "method": {"name": "r²SCAN+rVV10, with Löwdin's projections of the states", "program": "our DFT code", "known_error": "In our tests on 61 crystals, our DFT code and VASP agreed within 0.05 eV on a centre and 1 point on a share nine times in ten, but another choice of orbitals often changes a share by 10 to 60% of itself, and typically moves a centre by 0.1 eV, or by 0.3 for an early metal's d and 0.7 for a metal's p."}, "notes": ["Our DFT code projects the states on free atoms' orbitals, made orthogonal by Löwdin's method, and our own script averages over energy, so counts and shares are approximate.", "A shell's centre is the mean energy of the middle 80% of its filled states, over all its element's atoms, and its marks are the means around their 10% and 90% points. Its count includes its share of the bonds, so a formally empty shell has one too.", "Energies are from the valence-band top, and states are counted down to −12 eV, or −17 for Sc 3d, In 5s, In 5p and Se 4p. A shell may have gaps between its marks, so its centre is a mean and needn't be a level. Weight in a distant band can pull a mark far out, and the centre too.", "The shares of the highest filled and the lowest empty state are means over any states that are degenerate with them. Those within 0.3 eV can differ, since a flatter band nearby can outweigh that state.", "The d shell of Sc is wide enough to take in part of the neighbours' states, so its weight in the filled states can be too high.", "These states are calculated without spin–orbit coupling, which would split In 5p and Se 4p.", "The remaining notes are on the crystal's structure and ground state.", "r²SCAN+rVV10 puts Cu's and Ag's filled d levels too high, so such a compound's gap is typically 0.6 to 1.1 eV too narrow, and can close."], "caution": "Some of these results are doubtful; see the notes after them.", "values": {"filled_shells": {"Ag 4d": {"electrons_per_atom": 9.8, "centre_eV": -2.84, "lower_mark_eV": -3.8, "upper_mark_eV": -0.9}, "Sc 3d": {"electrons_per_atom": 1.6, "centre_eV": null, "lower_mark_eV": null, "upper_mark_eV": -0.3}, "In 5s": {"electrons_per_atom": 1.0, "centre_eV": -6.15, "lower_mark_eV": -12.8, "upper_mark_eV": -3.6}, "In 5p": {"electrons_per_atom": 1.6, "centre_eV": null, "lower_mark_eV": null, "upper_mark_eV": -1.4}, "Se 4p": {"electrons_per_atom": 4.8, "centre_eV": -2.28, "lower_mark_eV": -4.2, "upper_mark_eV": -0.4}}, "shares_within_0.3_eV_of_the_valence_band_top_percent": {"Se 4p": 63, "Ag 4d": 26, "Sc 3d": 7, "In 5p": 1, "the rest": 3}, "shares_within_0.3_eV_of_the_conduction_band_bottom_percent": {"In 5s": 20, "Sc 3d": 20, "Se 4p": 13, "Ag 4d": 1, "In 5p": 1, "the rest": 45}, "shares_of_the_highest_filled_state_percent": {"Se 4p": 66, "Ag 4d": 27, "Sc 3d": 3, "In 5p": 1, "the rest": 3}, "shares_of_the_lowest_empty_state_percent": {"In 5s": 20, "Se 4p": 11, "Sc 3d": 8, "Ag 4d": 1, "the rest": 60}}, "structure": {"cell": {"a": 6.064, "c": 11.917}, "sites": [["Ag", "2a", 0, 0, 0], ["Ag", "2c", 0, 0.5, 0.25], ["Sc", "2b", 0, 0, 0.5], ["In", "2d", 0, 0.5, 0.75], ["Se", "8g", 0.241, 0.2488, 0.624]], "relaxed_in": "r²SCAN+rVV10", "starting_structure": "a calculated one from the Alexandria database"}, "ground_state": {"method": "r²SCAN+rVV10", "program": "our DFT code", "energy_above_hull_meV_per_atom": 99, "magnetic_order": "none"}, "notes_on_the_results": {"notes": ["Part of Sc 3d lies far down, among the s bands, which pull its lower mark down to −7.3 eV, and can pull its centre too, which comes out at −1.87 eV, so neither is given as a value.", "Part of In 5p lies far down, among the s bands, which pull its lower mark down to −12.3 eV, and can pull its centre too, which comes out at −5.19 eV, so neither is given as a value.", "The rest of the states lies in shells that aren't named, such as most elements' outer s, or in no orbital, as between the atoms. At the conduction-band bottom it is so large that the named shells are a poor description. Most metals' empty p shells aren't projected on, so their neighbours' counts and shares take in part of that weight."]}, "run_times": {"this_property": ["Our DFT code, r²SCAN+rVV10 single point with density of states (8 atoms, 5×5×5 k-mesh, 10×10×10 k-mesh for the density of states): 32 s on 16 vCPUs (AMD EPYC)."]}}